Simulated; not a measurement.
{"formula": "KBiF6", "space_group": "P4_2/mcm", "property": "Bader charges", "method": {"name": "r²SCAN, with Bader's analysis of the density", "program": "our DFT code", "known_error": "In our tests on over 100 crystals, our DFT code's and VASP's mean charges of an element differed by 0.01 e in the median, and by about 0.3 e at most, in perchlorates, where our DFT code's match a calculation with all the electrons."}, "notes": ["A Bader charge is not an oxidation state: in a salt it's usually smaller, and in an alloy it also counts how the atoms share the space.", "Our own script averages the atoms' charges, and gives any maximum of the density on a bond between two like atoms of a non-metal or metalloid to those atoms.", "The values leave out spin–orbit coupling.", "The remaining notes are on the crystal's structure and ground state.", "The gap of a halide in r²SCAN is typically 25 to 35% too narrow, by our tests."], "caution": "The crystal's structure or ground state is in some doubt; see the notes after the results.", "values": {"mean_charges_e": {"K": 0.93, "Bi": 3.03, "F": -0.66}, "mean_basin_volumes_Å3": {"K": 20.4, "Bi": 11.6, "F": 17.5}}, "structure": {"cell": {"a": 5.398, "c": 9.637}, "sites": [["K", "2b", 0, 0, 0.25], ["Bi", "2c", 0.5, 0.5, 0], ["F", "4i", 0.2363, 0.2363, 0], ["F", "8o", 0.3119, 0.3119, 0.3556]], "relaxed_in": "r²SCAN", "starting_structure": "a calculated one from the Materials Project"}, "ground_state": {"method": "r²SCAN", "program": "our DFT code", "energy_above_hull_meV_per_atom": 5, "magnetic_order": "none"}, "notes_on_the_results": {"notes": ["The basins leave out 3% of the cell, where the density is under 0.001 electrons per bohr³.", "The remaining notes are on the crystal's structure and ground state.", "The crystal's relaxation began in space group P-4c2 with 16 atoms in the primitive cell, and ended within 0.03 Å of the higher symmetry of space group P4_2/mcm.", "The crystal lies 5 meV per atom above another structure of this formula, one built by analogy with a form of RbBiF₆, in space group R-3."]}, "run_times": {"this_property": ["Our DFT code, r²SCAN single point with Bader charges (16 atoms, 128 k-points): 20 s on 4 vCPUs (AMD EPYC)."]}}